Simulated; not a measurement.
{"formula": "Pb3FeF9·H2O", "space_group": "P-1", "property": "altermagnetism and spin splitting", "method": {"name": "r²SCAN+U (U = 2.5 eV on Fe)", "program": "dft", "known_error": "Its classing of a given order agreed with a second analysis for all 137 antiferromagnets in our tests, so it is as sure as the calculated order and structure."}, "notes": ["The values leave out spin–orbit coupling.", "The remaining notes are on the crystal's structure and ground state.", "In our tests on five chlorides and bromides, the gap in r²SCAN with a U was up to 1.5 eV too narrow. We have tested no fluoride, whose gap may be several eV too narrow.", "r²SCAN+U can choose the wrong magnetic order, or give one to a crystal that really has none."], "values": {"is_altermagnet": false, "largest_spin_moment_within_a_sphere_μB": 4.04}, "structure": {"cell": {"a": 5.738, "b": 5.906, "c": 12.831, "alpha": 98.15, "beta": 95.46, "gamma": 90.72}, "sites": [["Pb", "2i", 0.1959, 0.3894, 0.1385], ["Pb", "2i", 0.2103, 0.9913, 0.3865], ["Pb", "2i", 0.2984, 0.5488, 0.6166], ["Fe", "2i", 0.2895, 0.1123, 0.8115], ["O", "2i", 0.164, 0.7267, 0.0136], ["H", "2i", 0.1226, 0.8491, 0.0678], ["H", "2i", 0.3256, 0.7588, 1.0017], ["F", "2i", -0.0126, 0.7415, 0.4928], ["F", "2i", 0.0181, 0.0199, 0.1712], ["F", "2i", 0.1046, 0.3741, 0.7746], ["F", "2i", 0.2694, 0.3616, 0.3287], ["F", "2i", 0.2312, 0.9837, 0.6604], ["F", "2i", 0.353, 0.2338, 0.9567], ["F", "2i", 0.4427, 0.7315, 0.2302], ["F", "2i", 0.4378, 0.8292, 0.828], ["F", "2i", 0.4937, 0.7466, 0.491]], "relaxed_in": "r²SCAN+U (U = 2.5 eV on Fe)", "starting_structure": "a measured one from the Crystallography Open Database"}, "ground_state": {"method": "r²SCAN+U", "program": "dft", "energy_above_hull_meV_per_atom": 0, "magnetic_order": "antiferromagnetic"}, "notes_on_the_results": {"notes": ["In the calculated order, spins are parallel out to 5.74 Å, and opposed in all of the Fe–Fe pairs at 5.91 Å and in none at 6.40 Å. The real crystal's pattern can be another.", "It isn't an altermagnet, since a translation takes one spin's atoms to the other's, which makes the two spins' bands the same at every k-point. None of the orders that were searched is one."]}}